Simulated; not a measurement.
{"material": "amorphous Si₅₇Al₁₆Mg₁₆Sr₁₁ oxide", "family": "silicate glasses and oxynitrides", "design": {"base": "Si", "second": "Al", "second_percent": 16, "third": "Mg", "third_percent": 16, "fourth": "Sr", "fourth_percent": 11, "nitrogen": 0}, "nominal_atomic_percent": {"Al": 6.04, "Mg": 6.04, "O": 62.26, "Si": 21.51, "Sr": 4.15}, "method": "The learned potential PET-MAD-S 1.6 cooled 6 melts of about 99 atoms (starting temperature 3900 to 4300 K) at 85 to 94 K/ps, with its pressure corrected to DFT's, to 45% of their starting temperature, and then to 300 K in a few ps. r²SCAN+rVV10 then relaxed each glass's atoms and volume at 0 K. Springs kept the hot anions from pairing. So fast a quench leaves more disorder than a real glass has, and the composition may really crystallise or unmix. VASP then calculated the cells in r²SCAN+rVV10 at one k-point, without spin. A learned potential proposes how the ions follow a strain or a field, and directions in which it slides are pinned. That can leave one cell's modulus a fifth too high. The moduli are Voigt's averages, an upper bound. Neighbours are counted within 1.32 times the cation's usual distance to its three nearest anions, and their means are over the cations. The mean bond length averages each kind of bond's median. The formation energy is from the elements' crystals and molecules, with no correction. The electrons' responses are plain r²SCAN's. The spectrum is of independent electrons on a finer mesh, with the empty bands raised by HSE06's shift. Tauc's line is fitted where α is 30,000 to 200,000 per cm, and no gap is given where it ends well below the cells' lowest transitions. The index is at 633 nm, from ε∞ in a finite field, with that spectrum's dispersion.", "check_against_measurements": {"summary": "Against measurements on dense films and bulk glasses of oxides and oxynitrides, this method's mean error, and its root-mean-square error in a change, were: density 1% low and 5% (45 cases); Young's modulus 18% low and 21% (29 cases); index 1% high and 3% (34 cases); dielectric constant κ 3% low and 37% (76 cases); Tauc gap 13% low and 23% (31 cases, and 1 with no value). Over amorphous materials of all sorts, they were 1% high and 2% for 50 bond lengths, and 1% high and 13% for 53 coordination numbers. No formation energy or thermal conductivity was compared.", "properties": {"density": {"bar": "met", "least_change_taken_as_resolved": "12%"}, "Young's modulus": {"bar": "missed, with an error in a change of 21% (23% among films), against a bar of 11% and 64% for predicting no change", "least_change_taken_as_resolved": "26%"}, "refractive index": {"bar": "missed, with an error in a change of 4.1% among films, against a bar of 3.5% and 19% for predicting no change", "least_change_taken_as_resolved": "7%"}, "dielectric constant κ": {"bar": "missed, with an error in a change of 37% (45% among films), against a bar of 15% and 90% for predicting no change", "least_change_taken_as_resolved": "57%"}, "Tauc gap": {"bar": "missed, with an error in a change of 23%, against a bar of 9% and 39% for predicting no change", "least_change_taken_as_resolved": "26%"}, "mean bond length": {"bar": "missed, with an error in a change of 2.7% among films, against a bar of 2% and 22% for predicting no change", "least_change_taken_as_resolved": "4%"}, "mean coordination number": {"bar": "missed, with an error in a change of 13% (15% among films), against a bar of 10% and 69% for predicting no change", "least_change_taken_as_resolved": "17%"}}}, "density_g_per_cm3": {"mean": 2.787, "standard_error": 0.041, "cells": 6}, "youngs_modulus_gpa": {"mean": 78.797, "standard_error": 5.325, "cells": 5}, "refractive_index": {"mean": 1.557, "standard_error": 0.01, "cells": 4}, "static_dielectric_constant": {"mean": 6.309, "standard_error": 0.139, "cells": 4}, "tauc_gap_ev": {"mean": 6.178, "standard_error": 0.099, "cells": 4}, "mean_coordination": {"mean": 4.469, "standard_error": 0.031, "cells": 6}, "mean_bond_length_angstrom": {"mean": 1.89, "standard_error": 0.006, "cells": 6}, "formation_energy_ev_per_atom": {"mean": -3.06, "standard_error": 0.006, "cells": 6}, "neighbours": {"Al": {"O": {"number": 4.167, "median_distance_angstrom": 1.773}}, "Mg": {"O": {"number": 4.667, "median_distance_angstrom": 2.025}}, "O": {"Al": {"number": 0.405, "median_distance_angstrom": 1.773}, "Mg": {"number": 0.454, "median_distance_angstrom": 2.025}, "Si": {"number": 1.386, "median_distance_angstrom": 1.625}, "Sr": {"number": 0.459, "median_distance_angstrom": 2.663}}, "Si": {"O": {"number": 4.008, "median_distance_angstrom": 1.625}}, "Sr": {"O": {"number": 7.083, "median_distance_angstrom": 2.663}}}, "spectrum": {"note": "Near and below the gap it includes the defect states that so fast a quench leaves.", "photon_energy_ev": [5.2, 5.7, 6.2, 6.7, 7.2, 7.7, 8.2, 8.7, 9.2], "epsilon_2": [0.004, 0.01, 0.032, 0.083, 0.174, 0.315, 0.508, 0.737, 1.016]}, "notes_on_the_results": {"remarks": ["Cell 6 gave no elastic constants. They came out unstable, which this method's noise can cause.", "HSE06's highest filled and lowest empty levels at Γ, which may be a defect's, lie 4.57, 5.48, 4.73, 5.75 eV apart in the cells. It puts the six levels on each side of the gap 1.11 eV further apart, on average, than r²SCAN does.", "Tauc's line is fitted to the cells' mean r²SCAN spectrum of independent electrons, raised by that much, where α is 30,000 to 200,000 cm⁻¹. α first reaches 10,000 cm⁻¹ at 6.45 eV and 100,000 cm⁻¹ at 8.05 eV.", "The cells' own indices are 1.541, 1.581, 1.565, 1.540, and those cells' mean density is 2.760 g/cm³."]}, "run_times": ["melt and quench on the learned potential PET-MAD-S 1.6 (with VASP's single points, to correct its pressure), 6 runs (98 to 101 atoms): 2,470 to 3,075 s each on 4 vCPUs (Intel Xeon).", "r²SCAN+rVV10 relaxation in VASP, 6 runs (98 to 101 atoms): 201 to 512 s each on 16 vCPUs (AMD EPYC, Intel Xeon).", "r²SCAN response to a field in VASP, 4 runs (98 to 101 atoms): 703 to 1,437 s each on 16 vCPUs (AMD EPYC, Intel Xeon).", "r²SCAN+rVV10 force constants in VASP, 4 runs (98 to 101 atoms): 583 to 713 s each on 16 vCPUs (AMD EPYC).", "r²SCAN+rVV10 elastic constants in VASP, 5 runs (98 to 101 atoms): 542 to 965 s each on 16 vCPUs (AMD EPYC, Intel Xeon).", "HSE06 levels in VASP, 4 runs (98 to 101 atoms): 107 to 172 s each on 16 vCPUs (AMD EPYC, Intel Xeon).", "r²SCAN optical spectrum in VASP, 4 runs (98 to 101 atoms): 374 to 590 s each on 16 vCPUs (AMD EPYC, Intel Xeon).", "r²SCAN response to a field in VASP (again, by damped steps, as the Born charges had missed their sum rule) (98 atoms): 843 s on 16 vCPUs (Intel Xeon).", "r²SCAN+rVV10 elastic constants in VASP, with no result: 882 s on 16 vCPUs (AMD EPYC)."]}